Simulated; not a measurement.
{"formula": "C12H12N4O7", "space_group": "P2_1", "property": "relaxed structure and formation energy", "method": {"name": "r²SCAN+rVV10", "program": "dft", "known_error": "On molecular and organic crystals with hydrogen in our tests, none with a Hubbard U, it put 14 formation energies 0.1 eV per atom below their measured enthalpies, and made volumes 5% too small, on average. Its competing phases and elements may have used any of our builds. Put on one zero, their energies agreed within 0.13 meV per atom in nine of ten, but about one magnetic run in fifty ended in another state."}, "notes": ["The hull is built from a list of measured and predicted phases of these elements, in the same method. Most of those were relaxed by a learned potential and then loosely by DFT, which in a few left the potential's cell as it was.", "The formation energy leaves out zero-point energy, which matters with so much hydrogen, and in our tests those of compounds rich in N–H bonds lay 0.06 to 0.19 eV per atom below their measured enthalpies.", "The cohesive energy is relative to free atoms, and not to free molecules.", "An organic compound can lie far above the hull and still keep, since its bonds change only over high barriers.", "The groups are judged by their atoms' distances, and leave out bonds to metals.", "A label such as C1 counts that element's sites, in the structure's order.", "The formation energy is relative to graphite, H₂ molecules, O₂ molecules and N₂ molecules.", "Our list of phases has no other structure of this formula, so none was compared.", "In a crystal of molecules, the gap in r²SCAN+rVV10 was typically 35 to 45% narrower than by G₀W₀ in our tests."], "caution": "Some of these results are doubtful; see the notes after them.", "structure": {"cell": {"a": 7.54, "b": 6.126, "c": 13.946, "beta": 92.6}, "sites": [["C", "2a", 0.0309, 0, 0.1874], ["C", "2a", 0.0329, 0.8957, 0.2801], ["C", "2a", 0.1109, 0.1993, 0.1722], ["C", "2a", 0.1321, 0.012, 0.3554], ["C", "2a", 0.1571, 0.9149, 0.4519], ["C", "2a", 0.1955, 0.3056, 0.249], ["C", "2a", 0.2073, 0.2125, 0.3401], ["C", "2a", 0.3652, 0.761, 0.8394], ["C", "2a", 0.3624, 0.6184, 0.6916], ["C", "2a", 0.3866, 0.8072, 0.9437], ["C", "2a", 0.3809, 0.4861, 0.6037], ["C", "2a", 0.4171, 0.5799, 0.7868], ["H", "2a", -0.0156, 0.1853, 0.5983], ["H", "2a", 0.1048, 0.2719, 0.1013], ["H", "2a", 0.2191, 0.0441, 0.7882], ["H", "2a", 0.2483, 0.9025, 0.6263], ["H", "2a", 0.2771, 0.296, 0.3989], ["H", "2a", 0.3284, 0.6766, 0.9852], ["H", "2a", 0.2516, 0.4294, 0.5757], ["H", "2a", 0.3225, 0.9599, 0.9619], ["H", "2a", 0.4402, 0.5813, 0.5472], ["H", "2a", 0.4868, 0.4374, 0.814], ["H", "2a", 0.5277, 0.8164, 0.9653], ["H", "2a", 0.4635, 0.3446, 0.62], ["O", "2a", 0.0149, 0.4648, 0.9755], ["O", "2a", 0.0403, 0.2138, 0.7033], ["O", "2a", 0.0801, 0.7256, 0.4656], ["O", "2a", 0.1661, 0.2546, 0.8856], ["O", "2a", 0.2456, 1.0046, 0.5168], ["O", "2a", 0.272, 0.593, 0.1529], ["O", "2a", 0.3634, 0.5965, 0.3025], ["N", "2a", 0.0544, 0.3987, 0.8961], ["N", "2a", 0.2847, 0.9001, 0.777], ["N", "2a", 0.2802, 0.8127, 0.6885], ["N", "2a", 0.2817, 0.5111, 0.2337]], "relaxed_in": "r²SCAN+rVV10", "before_relaxation": {"source": "a measured one from the Crystallography Open Database", "space_group": "P2_1", "cell": {"a": 8.118, "b": 6.064, "c": 14.145, "beta": 91.9}, "sites": [["C", "2a", 0.0296, 0, 0.19], ["C", "2a", 0.0309, 0.8969, 0.2804], ["C", "2a", 0.1098, 0.1958, 0.1726], ["C", "2a", 0.1264, 0.01, 0.3523], ["C", "2a", 0.1481, 0.9093, 0.4475], ["C", "2a", 0.1956, 0.2975, 0.2466], ["C", "2a", 0.2028, 0.2048, 0.3359], ["C", "2a", 0.3534, 0.7745, 0.8287], ["C", "2a", 0.3627, 0.618, 0.6867], ["C", "2a", 0.37, 0.8298, 0.9315], ["C", "2a", 0.3907, 0.4763, 0.6034], ["C", "2a", 0.4108, 0.5925, 0.7813], ["H", "2a", 0.007, 0.1717, 0.62], ["H", "2a", 0.1062, 0.2578, 0.1124], ["H", "2a", 0.211, 0.0647, 0.775], ["H", "2a", 0.242, 0.8937, 0.627], ["H", "2a", 0.2602, 0.2762, 0.385], ["H", "2a", 0.2803, 0.7651, 0.9643], ["H", "2a", 0.2904, 0.4013, 0.5855], ["H", "2a", 0.3679, 0.987, 0.9393], ["H", "2a", 0.4251, 0.566, 0.5518], ["H", "2a", 0.4703, 0.4753, 0.8076], ["H", "2a", 0.4725, 0.7727, 0.9569], ["H", "2a", 0.4749, 0.37, 0.6191], ["O", "2a", 0.0263, 0.4706, 0.9696], ["O", "2a", 0.0417, 0.2152, 0.7024], ["O", "2a", 0.0734, 0.7224, 0.4619], ["O", "2a", 0.1549, 0.2531, 0.8798], ["O", "2a", 0.2343, 0.9967, 0.5099], ["O", "2a", 0.273, 0.5835, 0.1498], ["O", "2a", 0.3585, 0.588, 0.2958], ["N", "2a", 0.0552, 0.3987, 0.8913], ["N", "2a", 0.2738, 0.9031, 0.7662], ["N", "2a", 0.2797, 0.8063, 0.6802], ["N", "2a", 0.2821, 0.5025, 0.2295]]}}, "values": {"formation_energy_eV_per_atom": -0.275, "energy_above_hull_meV_per_atom": 376, "cohesive_energy_eV_per_atom": 4.84, "band_gap_eV": 2.29, "gap_is_direct": true, "least_direct_gap_eV": 2.29, "density_g_per_cm3": 1.67, "volume_Å3_per_atom": 9.19, "magnetic_order": "none", "covalent_groups_of_non_metals_per_formula_unit": {"C7H3N2O7": 1, "C5H9N2": 1}, "dimensions_of_bonding": 0, "is_polar": true, "nearest_neighbours_Å": {"H–N": 1.03, "H–O": 1.03, "C–H": 1.08, "C–O": 1.23, "O–N": 1.23, "C–N": 1.34, "C–C": 1.37}, "neighbours": {"C1, C6, C8 and C9": "2 C at 1.38 to 1.48 Å and 1 N at 1.34 to 1.44 Å", "C2": "1 O at 1.27 Å and 2 C at 1.44 and 1.45 Å", "C3, C7 and C12": "1 H at 1.08 Å and 2 C at 1.37 to 1.40 Å (C–C–C 107 to 120°)", "C4": "3 C (1 at 1.37, 1 at 1.45 and 1 at 1.48 Å)", "C5": "2 O at 1.23 and 1.31 Å (121° apart) and 1 C at 1.48 Å", "C10 and C11": "3 H at 1.09 Å and 1 C at 1.48 Å", "H1": "1 O at 1.03 Å, facing 1 O at 1.52 Å (O–H···O 156°)", "H2, H5, H6, H7, H8, H9, H10, H11 and H12": "1 C at 1.08 to 1.09 Å", "H3": "1 N at 1.03 Å, facing 1 O at 1.93 Å (N–H···O 143°)", "H4": "1 N at 1.05 Å, facing 1 O at 1.65 Å (N–H···O 164°)", "O1, O4, O6 and O7": "1 N at 1.23 Å", "O2 and O5": "1 C at 1.23 to 1.27 Å", "O3": "1 H at 1.03 Å and 1 C at 1.31 Å", "N1 and N4": "2 O at 1.23 Å (123° apart) and 1 C at 1.44 Å", "N2 and N3": "1 H at 1.03 to 1.05 Å, 1 C at 1.34 Å and 1 N at 1.34 Å (C–N–N 109 to 110°)"}, "lowest_mixture_of_other_formulas": [{"formula": "NH4HCO3", "space_group": "Pccn", "share_of_atoms": 0.643, "formation_energy_eV_per_atom": -0.965, "structure_is_from": "the Materials Project"}, {"formula": "C", "share_of_atoms": 0.275}, {"formula": "N2", "space_group": "P4_2/mnm", "share_of_atoms": 0.043, "formation_energy_eV_per_atom": -0.047, "structure_is_from": "the Materials Project"}, {"formula": "NH4CH2O2N", "space_group": "Ibam", "share_of_atoms": 0.039, "formation_energy_eV_per_atom": -0.731, "structure_is_from": "the Materials Project"}], "energy_above_that_mixture_meV_per_atom": 376}, "measured": ["Measured at an unlisted temperature: a = 8.118 Å, b = 6.064 Å, c = 14.145 Å and β = 91.90° (Acta Crystallographica E, 2018; COD 2242600). The relaxed volume is 7.5% smaller. In the measured cell, the relaxed fractional coordinates put every atom but H within 0.26 Å of its measured place, and every H within 0.73 Å. A measured place of H is often rough, above all where it was found with X-rays, which hardly see H and put it too near the atom that it is bonded to."], "notes_on_the_results": {"notes": ["DFT reaches this structure both by itself and after a learned potential has taken the relaxation's first steps. No distortion of lower symmetry was looked for, except any that an order of spins or orbitals brings, so the crystal may be unstable against one.", "Its volume ends 8% smaller and its cell's a ends 7% shorter than in the measured structure from which it began. The calculation leaves out thermal and zero-point expansion.", "The strongest bonds, judged by their lengths, form separate C₇H₃O₇N₂ and C₅H₉N₂ groups, and the shortest contact between those is H–O at 1.65 Å. Between atoms other than H it is O–N at 2.67 Å.", "No moments survive from a start with parallel spins.", "The band gap is direct, at the zone-boundary point k = (0.5, 0, −0.5). The conduction bands are as low at the zone-boundary point k = (0.5, 0, 0), to within 0.01 eV. Here k is in the reciprocal axes of the conventional cell."]}, "run_times": {"relaxation_and_ground_state": ["The learned potential PET-MAD, first guess at the structure, which DFT may not use (70 atoms): 67 s on 4 vCPUs (AMD EPYC).", "r²SCAN+rVV10 single point, 2 runs (70 atoms, 18 k-points, spin-polarised): 37 to 40 s each on 16 vCPUs (Intel Xeon).", "r²SCAN+rVV10 relaxation, 5 runs (70 atoms): from 9 s (12 k-points, 2 steps) to 55 s (12 k-points, 17 steps) on 16 vCPUs, summing to 2.5 min.", "r²SCAN+rVV10 single point with band energies, 2 runs (70 atoms, 18 k-points): 29 s (bands at 19 k-points) and 46 s (bands at 46 k-points) on 16 vCPUs (Intel Xeon).", "Together these used 86 vCPU-minutes."]}}